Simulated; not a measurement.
{"step": "Rh(C2H4)2(acac)* → Rh(C2H4)(acac)* + C2H4*", "covered_by": "O*, 16 in the cell, or 10.2 a nm²", "abbreviations": {"acac": "acetylacetonate, C5H7O2"}, "face": "Rh(111)", "about": "Part of a network of reactions for the thermal atomic layer deposition of Rh on itself. The slab was cut from the crystal at rev-vdW-DF2's lattice (a = 3.811 Å), and is 6.6 Å thick, with its lowest 50% of atoms held. In rev-vdW-DF2's tests of this slab with Cl, CO and an adatom, a finer k-mesh than the energies' moved an energy of adsorption by up to 0.01 eV (0.6%), a wider cell (where the site was the same) by 0.04 eV (2.1%), and more held layers by 0.06 eV (3.0%), where the percentages are of those energies' mean size. The clean slab has no moment in rev-vdW-DF2, but r²SCAN+rVV10 has a magnetic state that is 3 meV an atom lower, which isn't used.", "method": "Plane-wave PAW DFT in our DFT code. rev-vdW-DF2 made the structures and vibrations, from starts that learned potentials proposed, and r²SCAN+rVV10, optB88-vdW and RPBE are single points on those structures. optB88-vdW is close kin to rev-vdW-DF2, so their agreement shows little. RPBE has no dispersion, so it binds large fragments too weakly, to the slab and to each other. A star marks what is adsorbed. Energies are electronic, with no zero-point energy unless they say so. PET-MAD ran with D3 dispersion. The slab is Rh100, with its lowest 50 atoms held, in a cell of 1.57 nm² by 25 Å, with a dipole correction. Its k-mesh is 2×2 shifted for structures and 3×3 for energies, which are extrapolated from a Gaussian smearing of 0.2 eV. Each energy had a search for lower electronic states. rev-vdW-DF2's also tested for a magnet, and the other methods have spin only where it found one. In a bond or a structure the slab's atoms are marked (s) and the layer's (l), and z is from the slab's highest atom under the layer alone. Atoms count as bonded within 1.22 times the sum of their covalent radii plus 0.1 Å, and hollows of different stacking aren't told apart. Wavenumbers are with the slab held still, so by the reduced mass the stretch of a bond to one of its atoms is too low, by up to about half where that atom is much the lighter. The layer is held still too, so the stretch of a heavy atom's bond to one of its light atoms can be several times too low. The layer's copies are spectators, and whatever the equation names is added to them. Every structure has that same count, which stay whole on the slab but are arranged anew, and its energy is taken against the layer alone, as its own search arranged it, which needn't be the lowest way. What is added can squeeze the spectators into the rest of a small cell, which can cost more than on a wide face at this coverage. Only a metal atom that is added, bare or in a complex, may bond to spectators, and not if one of its ligands is their like. Any other bond to one counts as another species, and so as another step. Whether such a layer would form, or last at a process's temperature, isn't tested here. Each reactant and product is at its lowest found, in a cell of its own with the whole layer. But Rh(C2H4)2(acac)* was sought by landing the free molecule, so a lower form may lie behind a barrier. A path may pass through such a form, and the values still count from the given one.", "the_layer_alone_in_rev-vdW-DF2": {"copies_by_their_bonds": {"O to 3 Rh": 16}}, "search": "The learned potential PET-MAD began 32 scans, tried tops in 160 further arrangements of the spectators, and refined the lowest. DFT tried 2 of its lowest paths, and a lower one may exist. Moves between sites, of the spectators too, are taken to be faster than the step.", "known_errors": ["Against 15 barriers of small molecules on Ru, Rh, Ir and NiAl, derived from measurements (three are those of functionals that match molecular beams, one of them RPBE), the mean absolute error was 0.41 eV (46% of the mean size) in rev-vdW-DF2, 0.50 (55%) in r²SCAN+rVV10, 0.35 (39%) in optB88-vdW and 0.16 (18%) in RPBE. On average rev-vdW-DF2 put the 7 from the gas 0.56 eV (77%) too low, the 5 splittings on the surface 0.29 eV (31%) too low and the 3 recombinations 0.28 eV (22%) too high. In rev-vdW-DF2, 29 differences between them of over 0.2 eV (0.87 on average) were 58% off, and 86% had the right sign. So rev-vdW-DF2 missed our pass mark (0.2 eV and 25%, with differences under 50% off and 85% right in sign). RPBE met it. Trends between faces are barely tested. No measured case had a halogen, a precursor or a large ligand, or was on Mo or a silicide.", "In all 26 whole reactions that were checked against tabulated enthalpies (of metal halides, carbonyls and RuO₄), all four methods put the way from the gaseous precursor to the film too far uphill, by a mean 1.6 to 1.9 eV a molecule (47% to 57% of the mean size). Their spread doesn't show this error, and how it's shared among the steps is unknown.", "That check is of clean faces. Among spectators only two values were checked, water's binding among O on Ru and CO's barrier to burning among O on Rh (with 0.44 of a layer, against the measured 0.5), and the mean absolute error was 0.18 eV (20% of the mean size) in rev-vdW-DF2, 0.33 (37%) in r²SCAN+rVV10, 0.18 (21%) in optB88-vdW and 0.27 (30%) in RPBE. These are too few for a pass.", "A lower arrangement may exist. A fragment that is no step's reactant has seldom had such a start.", "Of 161 random states and tops on covered faces, a search twice as long from another seed found one lower by over 0.1 eV for 29 (18%), by 1.12 eV at most, and only a higher one for 25. It found one for 1 of the 2 that had none.", "In 14 random cases with no spin in the narrower cells, VASP's r²SCAN+rVV10 gave the saddles' heights over their two ends within 0.008 eV of this program's on average (1.0% of their mean size), and 0.04 eV at worst."], "outcome": "The top is a saddle that was converged on DFT's forces, with a negative curvature along its mode. DFT relaxations from its two sides gave the structures before and after it. Those could stop at 0.05 eV/Å, so either may be a shelf and no true minimum.", "top_above_the_reactants_eV": {"covered": {"rev-vdW-DF2": 1.06, "r²SCAN+rVV10": 1.16, "optB88-vdW": 1.04, "RPBE": 0.71, "range": "0.45 eV, 45% of their mean size (0.12 eV without RPBE)"}, "clean": {"rev-vdW-DF2": 0.38, "r²SCAN+rVV10": 0.44, "optB88-vdW": 0.43, "RPBE": 0.51}}, "top_above_the_free_molecule_eV": {"covered": {"rev-vdW-DF2": -0.42, "r²SCAN+rVV10": -0.58, "optB88-vdW": -0.8, "RPBE": 1.14, "range": "1.94 eV, 264% of their mean size (0.38 eV without RPBE)", "signs": "differ, but only by RPBE's"}, "clean": {"rev-vdW-DF2": -2.08, "r²SCAN+rVV10": -2.67, "optB88-vdW": -2.06, "RPBE": 0.98}}, "rise_of_the_top_from_the_clean_face_eV": {"rev-vdW-DF2": 1.66, "r²SCAN+rVV10": 2.09, "optB88-vdW": 1.26, "RPBE": 0.16, "range": "1.93 eV, 149% of their mean size (0.83 eV without RPBE)", "signs": "agree"}, "rates": {"about": "By transition-state theory, at kT/h over the highest in free energy of the top and the two sides, with no tunnelling, diffusion or count of equivalent paths. Where two fragments meet, a constant is per site, and is to be multiplied by both coverages. The adsorbate's atoms vibrate harmonically on a rigid slab, with imaginary modes and those under 50 cm⁻¹ raised to that, which understates the entropy of what is loosely bound. They leave out the layer's own vibrations and the entropy of its arrangements. The products apart have no energy here, so no rise to them is counted.", "°C": [200, 300, 400], "forward": {"rev-vdW-DF2_zero_point_change_to_the_top_eV": -0.13, "rev-vdW-DF2_prefactor_over_the_top_at_300_°C_per_s": "3.0e+15", "log10_rate_constant_per_s": {"rev-vdW-DF2": [5.4, 7.3, 8.6], "r²SCAN+rVV10": [4.3, 6.4, 7.9], "optB88-vdW": [5.6, 7.4, 8.8], "RPBE": [9.1, 10.4, 11.3], "range": [4.8, 4.0, 3.4], "range_without_RPBE": [1.3, 1.0, 0.9]}}, "from_the_gas": {"about": "Of an ideal gas that is trapped at every collision, and then either leaves or takes this step, on 15 sites a nm². It assumes a free way to where the path begins, which may be a ready hole in the layer, so the real chance may be orders of magnitude lower.", "collisions_per_site_and_s_at_10_Pa": [5000.0, 4600.0, 4200.0], "log10_chance_per_collision_if_the_way_in_is_free": {"rev-vdW-DF2": [0.0, -0.1, -0.2], "r²SCAN+rVV10": [0.0, 0.0, 0.0], "optB88-vdW": [0.0, 0.0, 0.0], "RPBE": [-15.3, -13.0, -11.4], "range": [15.3, 13.0, 11.4], "range_without_RPBE": [0.0, 0.1, 0.2]}}}, "in_rev-vdW-DF2": {"apart": {"Rh(C2H4)2(acac)*": "it lies clear of the slab"}, "along_the_path": {"before": {"eV_against_the_top_on_the_structures_mesh": -0.5, "parting_Rh1–C2_Å": 2.26, "bonded": "no bond to the slab; Rh to a spectator's O"}, "top": {"eV_against_the_top_on_the_structures_mesh": 0.0, "parting_Rh1–C2_Å": 4.15, "bonded": "Rh to 1 Rh; Rh to a spectator's O (×2)"}, "after": {"eV_against_the_top_on_the_structures_mesh": -0.36, "parting_Rh1–C2_Å": 4.55, "bonded": "Rh to 1 Rh; Rh to a spectator's O (×2)"}}, "at_the_top": {"bonds_to_the_slab_Å": {"Rh1–Rh(s)": [3.03]}, "own_bonds_Å": {"C2–C5": 1.33, "Rh1–C8": 2.14, "Rh1–C11": 2.1, "C8–C11": 1.41, "C14–C18": 1.5, "Rh1–O19": 2.1, "C18–O19": 1.27, "C18–C20": 1.42, "C20–C22": 1.39, "C22–C23": 1.5, "Rh1–O27": 1.97, "C22–O27": 1.3}, "bader_charge_e": 0.74, "bader_charges_e": {"Rh1": 1.03, "C2": -0.04, "C5": -0.05, "C8": -0.1, "C11": -0.08, "C14": 0.02, "C18": 0.79, "O19": -1.06, "C20": -0.03, "C22": 0.69, "C23": 0.02, "O27": -1.03}, "work_function_eV": {"the_layer_alone": 6.56, "with_it": 5.35}, "moment_of_the_cell_μB": 0.49, "wavenumbers_cm-1": "58i 37 41 43 47 53 57 64 76 79 90 99 107 118 123 143 148 170 186 201 236 248 294 389 415 441 459 529 596 635 657 676 770 789 811 869 913 924 930 940 955 963 999 1002 1012 1015 1032 1176 1178 1203 1203 1249 1338 1341 1349 1357 1404 1410 1414 1419 1423 1436 1475 1480 1528 1631 2944 2950 3010 3011 3014 3033 3043 3043 3057 3067 3094 3103 3108 3132 3136", "to_the_nearest_spectators_Å": ["Rh1–O(l) 1.96", "Rh1–O(l) 2.34", "H9–O(l) 2.13", "H4–O(l) 2.34"], "structure_Å": "Rh1 0.00 0.00 2.80; C2 -3.09 -2.57 3.80; H3 -4.14 -2.62 3.49; H4 -2.34 -2.82 3.05; C5 -2.74 -2.22 5.04; H6 -1.69 -2.17 5.34; H7 -3.48 -1.97 5.81; C8 -0.68 1.98 3.25; H9 -1.12 2.48 2.39; H10 0.15 2.51 3.73; C11 -1.43 1.02 3.96; H12 -1.22 0.80 5.01; H13 -2.42 0.72 3.62; C14 1.44 -3.99 3.94; H15 1.31 -4.18 5.01; H16 0.63 -4.49 3.39; H17 2.41 -4.41 3.64; C18 1.41 -2.51 3.69; O19 0.40 -2.04 3.07; C20 2.47 -1.71 4.18; H21 3.35 -2.24 4.56; C22 2.46 -0.32 4.31; C23 3.67 0.41 4.83; H24 4.14 0.94 3.98; H25 3.37 1.16 5.56; H26 4.40 -0.27 5.27; O27 1.47 0.47 4.02; Rh(s) 0.17 0.47 -0.19; O(l) -1.11 -0.35 1.21; O(l) 1.54 -0.33 1.07; O(l) -2.47 3.46 1.08; O(l) -1.18 -3.50 1.14"}}, "notes": ["Rh(C2H4)2(acac)* is bound differently on the clean face (Rh to 2 Rh; C to 1 Rh (×3); O to 1 Rh (×2)), so the two faces' values are of unlike states.", "On the clean face, the reactants are still whole on both sides of the saddle, so it only changes how they're bound.", "The two faces' tops are bound in unlike ways, so their difference includes a change of path.", "In RPBE the reactant lies above the free molecule at this structure, so barriers and rates from that state mean little there."], "doubts": ["The barrier to getting through the layer from the gas has no estimate here, and may be what limits this step.", "Some of these results are doubtful; see the notes after them."], "notes_on_the_results": {"doubts": ["Rh(C2H4)2(acac)* has a moment, but r²SCAN+rVV10 would make the whole slab a magnet. So that method ran without spin, and its energy includes rev-vdW-DF2's change with spin, of -0.01 eV.", "Rh(C2H4)2(acac)* has no bond to the surface, but a Bader charge of +0.65 e in rev-vdW-DF2. The energy of such a transfer of charge depends on the cell's area, and these functionals tend to overstate it.", "On PET-MAD 12 of 112 starts of Rh(C2H4)2(acac)* on the clean face broke up, so it may split as it lands. Its state is only the lowest that stayed whole.", "The top has a moment, but r²SCAN+rVV10 would make the whole slab a magnet. So that method ran without spin, and its energy includes rev-vdW-DF2's change with spin, of -0.01 eV."]}, "run_times": ["a search for a fragment's layers with the learned potential PET-MAD (133 atoms): 1,316 s on 16 vCPUs (AMD EPYC).", "anneals by molecular dynamics, and relaxations with a learned potential, and not DFT (116 atoms): 147 s on one shared H100.", "relaxations with a learned potential, and not DFT (116 atoms): 1 s on one shared H100.", "rev-vdW-DF2 relaxation of a slab in our DFT code, 4 runs (116 atoms): 80 to 96 s each on 16 vCPUs (AMD EPYC).", "rev-vdW-DF2 single point on a slab in our DFT code, with a search for lower electronic states, 4 runs (116 to 143 atoms): 46 to 789 s each on 16 vCPUs (AMD EPYC).", "a search for a fragment's poses with the learned potential PET-MAD (127 atoms): 2,050 s on 16 vCPUs (AMD EPYC).", "a search for a step's saddles with the learned potential PET-MAD, 2 runs (127 to 143 atoms): 3,416 to 4,349 s each on 16 vCPUs (AMD EPYC, Intel Xeon).", "a search for a fragment's poses among spectators with the learned potential PET-MAD (143 atoms): 510 s on 16 vCPUs (AMD EPYC).", "rev-vdW-DF2 search for a saddle and its ends in our DFT code, with the learned potential PET-MAD choosing the steps (143 atoms): 18,083 s on 16 vCPUs (AMD EPYC).", "r²SCAN+rVV10 single point on a slab in our DFT code, with a search for lower electronic states, 2 runs (116 to 143 atoms): 272 to 1,034 s each on 16 vCPUs (AMD EPYC, Intel Xeon).", "optB88-vdW single point on a slab in our DFT code, with a search for lower electronic states (116 atoms): 91 s on 16 vCPUs (AMD EPYC).", "RPBE single point on a slab in our DFT code, with a search for lower electronic states (116 atoms): 90 s on 16 vCPUs (Intel Xeon).", "rev-vdW-DF2 single point on a slab in our DFT code, with a search for lower electronic states (143 atoms): 567 s on 32 vCPUs (AMD EPYC).", "optB88-vdW single point on a slab in our DFT code, with a search for lower electronic states (143 atoms): 482 s on 32 vCPUs (AMD EPYC).", "RPBE single point on a slab in our DFT code, with a search for lower electronic states (143 atoms): 418 s on 32 vCPUs (AMD EPYC).", "rev-vdW-DF2 force constants of an adsorbate by finite differences in our DFT code, 5 runs (143 atoms): 2,275 to 7,321 s each on 16 vCPUs (AMD EPYC, Intel Xeon)."]}